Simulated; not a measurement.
{"formula": "LiBa2CuH6", "space_group": "Fm-3m", "property": "spin–orbit splittings at the band edges", "method": {"name": "r²SCAN with spin–orbit coupling", "program": "dft", "known_error": "In our tests on 11 semiconductors with no atom heavier than tellurium, r²SCAN's split-off energies were typically 5% under the measured ones (in Carrier and Wei, arXiv:cond-mat/0403409), while its gaps are usually too narrow, and its spin splittings have had only one test against measurement (Sakano et al., arXiv:1205.3005)."}, "notes": ["The bands, and so the gap, were made self-consistent with spin–orbit coupling, with no atom moved.", "The crystal has an inversion, which with time reversal keeps every level twofold, so no band's spins are split.", "The remaining notes are on the crystal's structure and ground state.", "The gap in r²SCAN is typically 20 to 30% too narrow, by our tests."], "values": {"r²SCAN_gap_without_the_coupling_eV": 1.22, "r²SCAN_gap_with_the_coupling_eV": 1.22, "valence_top_at": "X", "conduction_bottom_at": "Γ", "valence_spin_splitting_meV": 0, "valence_spin_splitting_coefficient_α_eV_Å": 0, "conduction_spin_splitting_meV": 0, "conduction_spin_splitting_coefficient_α_eV_Å": 0}, "structure": {"cell": {"a": 7.926}, "sites": [["Li", "4a", 0, 0, 0], ["Ba", "8c", 0.25, 0.25, 0.25], ["Cu", "4b", 0.5, 0.5, 0.5], ["H", "24e", 0.2635, 0, 0]], "relaxed_in": "r²SCAN", "starting_structure": "a calculated one from the Alexandria database"}, "ground_state": {"method": "r²SCAN", "program": "dft", "energy_above_hull_meV_per_atom": 38, "magnetic_order": "none"}, "notes_on_the_results": {"notes": ["Without the coupling, neither edge is a threefold level that lies clear of the other bands, so no split-off energy is given."]}, "run_times": {"this_property": ["r²SCAN+SOC single point with band energies (10 atoms, 4×4×4 k-mesh, with a search for the band edges over many further k-points): 12 s on 16 vCPUs (Intel Xeon)."]}}